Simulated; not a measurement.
{"formula": "C3H8AgN5O2", "space_group": "P2_1", "property": "effective masses", "method": {"name": "r²SCAN+rVV10 without spin–orbit coupling or phonons, as the bare bands' conductivity masses, averaged over each edge's carriers at 300 K", "program": "The DFT code and BoltzTraP2 26.3.1"}, "notes": ["A carrier's mass is the harmonic mean over directions.", "The distance to the next band is the least at one k-point, among the states within 0.1 eV of the edge.", "A density-of-states mass gives the effective density of states at 300 K, and can lie under the conductivity mass where a band isn't parabolic.", "Values are capped at 50 mₑ. A heavier mass is only rough, and the interpolation's noise can make it far too light.", "Coordinates of k are in the reciprocal axes of the conventional cell.", "The remaining notes are on the crystal's structure and ground state.", "r²SCAN+rVV10 puts Cu's and Ag's filled d levels too high, so such a compound's gap is typically 0.6 to 1.1 eV too narrow, and can close."], "caution": "The crystal's structure or ground state is in some doubt; see the notes after the results.", "values": {"electron_mass_mₑ": 11, "electron_masses_by_direction_mₑ": {"at 2° from a": 4.3, "along b": "over 50", "at 2° from the normal to the ab plane": "over 50"}, "electron_density_of_states_mass_mₑ": 12, "effective_density_of_conduction_states_at_300_K_per_cm3": 1.1e+21, "conduction_bottom_at": "zone-boundary point k = (0.5, 0, −0.5)", "distance_to_the_next_conduction_band_eV": 0.0, "hole_mass_mₑ": 4.5, "hole_masses_by_direction_mₑ": {"along b": 3.6, "at 32° from [10−1]": 4.5, "at 14° from [101]": 6.3}, "hole_density_of_states_mass_mₑ": 3.5, "effective_density_of_valence_states_at_300_K_per_cm3": 1.7e+20, "valence_top_at": "zone-boundary point k = (0.5, 0, 0)", "distance_to_the_next_valence_band_eV": 0.0}, "structure": {"cell": {"a": 3.551, "b": 11.623, "c": 8.718, "beta": 94.81}, "sites": [["Ag", "2a", 0.0295, 0.0014, 0.2982], ["C", "2a", 0.4, 0.9211, 0.8226], ["C", "2a", 0.4197, 0.5627, 0.3737], ["C", "2a", 0.4557, 0.5347, 0.2185], ["O", "2a", 0.2274, 0.7076, 0.146], ["O", "2a", 0.2694, 0.8532, 0.7206], ["N", "2a", 0.094, 0.3373, 0.608], ["N", "2a", 0.183, 0.1566, 0.19], ["N", "2a", 0.3621, 0.6105, 0.1082], ["N", "2a", 0.3829, 0.5954, 0.4976], ["N", "2a", 0.4206, 0.897, 0.9726], ["H", "2a", 0.004, 0.7224, 0.7971], ["H", "2a", 0.0086, 0.7708, 0.3306], ["H", "2a", 0.0167, 0.8327, 0.5039], ["H", "2a", 0.2256, 0.1497, 0.0765], ["H", "2a", 0.3767, 0.3248, 0.6081], ["H", "2a", 0.4282, 0.1844, 0.2466], ["H", "2a", 0.3236, 0.8215, 0.0163], ["H", "2a", 0.5454, 0.9551, 0.0468]], "relaxed_in": "r²SCAN+rVV10", "starting_structure": "a measured one from the Crystallography Open Database"}, "ground_state": {"method": "r²SCAN+rVV10", "program": "dft", "energy_above_hull_meV_per_atom": 240, "magnetic_order": "none"}, "notes_on_the_results": {"notes": ["The conduction band comes within 0.02 eV of its bottom at the zone-boundary point k = (0.5, 0, 0) too.", "Electrons, whose edge lies at the zone-boundary point k = (0.5, 0, −0.5): 4.35 mₑ at 2° from a, 57 along b and 61 at 2° from the normal to the ab plane, with a harmonic mean of 11.4. Their band comes within 0.02 eV of that edge at the zone-boundary point k = (0.5, 0, 0), where the gap counts as direct. Their density-of-states mass, with all bands and valleys, is 12.5 mₑ. At the edge's own wavevector, the next band lies 0.02 eV higher. Among the states within 0.1 eV of the edge, that vertical distance falls to zero.", "The remaining notes are on the crystal's structure and ground state.", "Its volume ends 10% smaller and its cell's a ends 7% shorter than in the measured structure from which it began. The calculation leaves out thermal and zero-point expansion."], "on_the_method": {"known_error": "We have no test on crystals of molecules or on bands as narrow as its electrons' and holes', whose masses depend strongly on the functional, and whose real carriers often hop as small polarons."}}, "run_times": {"this_property": ["r²SCAN+rVV10 single point with band energies, 6 runs (38 atoms, 24 k-points): from 9 s (bands at 1 k-point) to 67 s (bands at 320 k-points) on 16 vCPUs (AMD EPYC), summing to 3.5 min.", "BoltzTraP2, band interpolation and Boltzmann transport (38 atoms, 6 bands, 270 irreducible k-points): 6 s on 4 vCPUs (AMD EPYC).", "Together these used 57 vCPU-minutes."]}}